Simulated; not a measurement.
{"formula": "YTaFe", "space_group": "P4/nmm", "property": "magnetic ground state among collinear orders", "method": {"name": "r²SCAN", "program": "dft", "known_error": "On metals of V to Ni other than oxides and halides in our tests, it told rightly whether a magnet has a net moment or is an antiferromagnet in 82 of 96, made strong magnets' net moments 14% too large on average, and gave moments to 13 of 22 that have no magnetic order. Its competing phases and elements may have used any of our builds. Put on one zero, their energies agreed within 0.13 meV per atom in nine of ten, but about one magnetic run in fifty ended in another state."}, "notes": ["The moments are spins alone, and a site's is that within a sphere whose radius is about 0.4 of its atom's shortest bond.", "The values with spin–orbit coupling rest on a further run, with no atom moved and the spins started along c. All the others leave it out.", "r²SCAN puts the magnetic metals Cr, Fe and Co too low in energy beside many of their compounds, so one that has been made can seem unstable, most of all where that element is among its competing phases.", "Plain r²SCAN's moments in the antiferromagnetic metals that we tested were about right where the measured ones are large, but 1 to 2 μB too high where those are about 2 μB or less. Plain r²SCAN also gives moments, small or large, to many metals that have no magnetic order."], "caution": "Some of these results are doubtful; see the notes after them.", "structure": {"origin_choice": 2, "cell": {"a": 4.356, "c": 6.386}, "sites": [["Y", "2c", 0.25, 0.25, 0.3625], ["Ta", "2a", 0.75, 0.25, 0], ["Fe", "2c", 0.25, 0.25, 0.8059]], "relaxed_in": "r²SCAN", "starting_structure": "a calculated one from the Alexandria database"}, "values": {"magnetic_order": "antiferromagnetic", "kind_of_order_is_decided_in_this_method": true, "net_moment_μB_per_formula_unit": 0.0, "site_moments_μB": {"Y": [0.1, -0.1], "Fe": [1.44, -1.44]}, "with_spin_orbit": {"sizes_of_spin_moments_μB": {"Fe": 1.46}}, "without_it_on_the_same_k_points": {"sizes_of_spin_moments_μB": {"Fe": 1.46}}, "list_of_orders": [{"order": "the ground state's order (spins opposed in all of the Fe–Fe pairs at 3.94 Å, none at 4.34 Å and all at 4.97 Å)", "energy_meV_per_magnetic_atom": -88}, {"order": "spins opposed in all of the Fe–Fe pairs at 3.94 Å, none at 4.34 Å and none at 4.97 Å", "energy_meV_per_magnetic_atom": -69}, {"order": "spins opposed in half of the Fe–Fe pairs at 3.94 Å, half at 4.34 Å and half at 4.97 Å", "energy_meV_per_magnetic_atom": -38}, {"order": "spins opposed in half of the Fe–Fe pairs at 3.94 Å, all at 4.34 Å and half at 4.97 Å", "energy_meV_per_magnetic_atom": -36}, {"order": "parallel spins (1.1 μB on Fe)", "energy_meV_per_magnetic_atom": 0}]}, "ground_state": {"method": "r²SCAN", "program": "dft", "energy_above_hull_meV_per_atom": 179}, "notes_on_the_results": {"notes": ["By their coarse meshes of k-points, the list's energies can be several meV off.", "Spins are opposed in all of the Fe–Fe pairs at 3.95 Å and in none at 4.36 Å. The spins form alternating (001) layers, 2.5 to 3.9 Å apart.", "This is the lowest state found from 14 collinear starts. The list's distances and energies, per Fe, are from rougher runs with fewer k-points, on the structure relaxed from parallel spins. With the two compared states relaxed and with the full k-points, this state lies 89 meV per Fe below parallel spins. The list leaves out further states, from −33 up."]}}